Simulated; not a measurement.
{"formula": "Pr(NH2SO3)3·2H2O", "space_group": "P-1", "property": "electric field gradients and quadrupole couplings", "method": {"name": "r²SCAN+rVV10", "program": "our DFT code", "known_error": "In our tests on 74 crystals, 83 quadrupole couplings of various elements lay typically 10% from the measured ones, and within 25% four times in five, though small ones can be far off."}, "notes": ["The gradients are for atoms at rest. Vzz is the tensor's principal value of largest size. A coupling is the size of eQVzz/h, for the isotope's tabulated quadrupole moment Q (Stone, IAEA, INDC(NDS)-0833, 2021). A site's number counts its element's sites in the structure's order.", "Our tests had no ²H, and no ¹⁴N in a molecule. Where water or a CH₃, NH₃ or NH₄ group turns, a measured coupling is an average, and can be far smaller.", "Any hyperfine field from the 4f moments of Pr is left out.", "The remaining notes are on the crystal's structure and ground state.", "Pr is calculated as trivalent, with its 4f electrons held in the core, so their moment and levels are left out. Its PAW file is pslibrary's, regenerated with an added f projector that was set by agreement with VASP.", "Pr's filled 4f level can really lie above the anions' bands, and narrow the gap greatly.", "The gap in r²SCAN+rVV10 is usually too narrow, unless a real 4f level lies inside it."], "caution": "Some of these results are doubtful; see the notes after them.", "structure": {"cell": {"a": 7.795, "b": 8.986, "c": 9.219, "alpha": 118.18, "beta": 94.38, "gamma": 92.04}, "sites": [["Pr", "2i", 0.2227, 0.3758, 0.2147], ["N", "2i", 0.2187, 0.9106, 0.2522], ["N", "2i", 0.2356, 0.3257, 0.6946], ["N", "2i", 0.3212, 0.8671, 0.7348], ["H", "2i", 0.1244, 0.9748, 0.3233], ["H", "2i", 0.1361, 0.2376, 0.624], ["H", "2i", 0.1933, 0.444, 0.7527], ["H", "2i", 0.2841, 0.0164, 0.1345], ["H", "2i", 0.3077, 0.0174, 0.9634], ["H", "2i", 0.3182, 0.8974, 0.3232], ["H", "2i", 0.3337, 0.3208, 0.8769], ["H", "2i", 0.3868, 0.7841, 0.7596], ["H", "2i", 0.394, 0.903, 0.6674], ["H", "2i", 0.4882, 0.6554, 0.0129], ["S", "2i", 0.1368, 0.7237, 0.1052], ["S", "2i", 0.1362, 0.7699, 0.6222], ["S", "2i", 0.3945, 0.3221, 0.585], ["O", "2i", 0.0302, 0.2416, 0.9502], ["O", "2i", 0.0362, 0.747, 0.7393], ["O", "2i", 0.0668, 0.8839, 0.5663], ["O", "2i", 0.1159, 0.6085, 0.1761], ["O", "2i", 0.1692, 0.6051, 0.4868], ["O", "2i", 0.2584, 0.6675, 0.9814], ["O", "2i", 0.3142, 0.0879, 0.084], ["O", "2i", 0.3223, 0.2853, 0.4193], ["O", "2i", 0.3865, 0.3388, 0.9851], ["O", "2i", 0.4809, 0.4936, 0.6794], ["O", "2i", 0.4999, 0.1897, 0.5783]], "relaxed_in": "r²SCAN+rVV10", "starting_structure": "a calculated one from the Open Quantum Materials Database"}, "values": {"sites": {"Pr": {"Vzz_1e21_V_per_m2": null}, "N1": {"Vzz_1e21_V_per_m2": -8.35, "asymmetry": 0.48, "Vzz_axis": "at 67° to the line to its nearest atom, an H", "isotope": "14N", "quadrupole_coupling_size_MHz": 4.12, "highest_NQR_line_MHz": 3.58}, "N2": {"Vzz_1e21_V_per_m2": -8.6, "asymmetry": 0.43, "Vzz_axis": "at 68° to the line to its nearest atom, an H", "isotope": "14N", "quadrupole_coupling_size_MHz": 4.25, "highest_NQR_line_MHz": 3.65}, "N3": {"Vzz_1e21_V_per_m2": -8.56, "asymmetry": 0.37, "Vzz_axis": "at 66° to the line to its nearest atom, an H", "isotope": "14N", "quadrupole_coupling_size_MHz": 4.23, "highest_NQR_line_MHz": 3.57}, "H1": {"Vzz_1e21_V_per_m2": 3.15, "asymmetry": 0.16, "isotope": "2H", "quadrupole_coupling_size_MHz": 0.217, "highest_NQR_line_MHz": 0.172}, "H2": {"Vzz_1e21_V_per_m2": 3.27, "asymmetry": 0.15, "isotope": "2H", "quadrupole_coupling_size_MHz": 0.226, "highest_NQR_line_MHz": 0.178}, "H3": {"Vzz_1e21_V_per_m2": 3.4, "asymmetry": 0.15, "isotope": "2H", "quadrupole_coupling_size_MHz": 0.235, "highest_NQR_line_MHz": 0.185}, "H4": {"Vzz_1e21_V_per_m2": 3.17, "asymmetry": 0.13, "isotope": "2H", "quadrupole_coupling_size_MHz": 0.219, "highest_NQR_line_MHz": 0.171}, "H5": {"Vzz_1e21_V_per_m2": 3.4, "asymmetry": 0.12, "isotope": "2H", "quadrupole_coupling_size_MHz": 0.235, "highest_NQR_line_MHz": 0.183}, "H6": {"Vzz_1e21_V_per_m2": 3.2, "asymmetry": 0.14, "isotope": "2H", "quadrupole_coupling_size_MHz": 0.221, "highest_NQR_line_MHz": 0.174}, "H7": {"Vzz_1e21_V_per_m2": 3.2, "asymmetry": 0.15, "isotope": "2H", "quadrupole_coupling_size_MHz": 0.221, "highest_NQR_line_MHz": 0.174}, "H8": {"Vzz_1e21_V_per_m2": 3.46, "asymmetry": 0.12, "isotope": "2H", "quadrupole_coupling_size_MHz": 0.239, "highest_NQR_line_MHz": 0.186}, "H9": {"Vzz_1e21_V_per_m2": 3.37, "asymmetry": 0.14, "isotope": "2H", "quadrupole_coupling_size_MHz": 0.233, "highest_NQR_line_MHz": 0.183}, "H10": {"Vzz_1e21_V_per_m2": 3.65, "asymmetry": 0.13, "isotope": "2H", "quadrupole_coupling_size_MHz": 0.252, "highest_NQR_line_MHz": 0.198}, "S1": {"Vzz_1e21_V_per_m2": 1.87, "asymmetry": 0.71, "isotope": "33S", "quadrupole_coupling_size_MHz": 3.14, "highest_NQR_line_MHz": 1.7}, "S2": {"Vzz_1e21_V_per_m2": 2.08, "asymmetry": 0.96, "isotope": "33S", "quadrupole_coupling_size_MHz": 3.5, "highest_NQR_line_MHz": 2.0}, "S3": {"Vzz_1e21_V_per_m2": -2.22, "asymmetry": 0.8, "isotope": "33S", "quadrupole_coupling_size_MHz": 3.73, "highest_NQR_line_MHz": 2.05}, "O1": {"Vzz_1e21_V_per_m2": 13.2, "asymmetry": 0.2, "isotope": "17O", "quadrupole_coupling_size_MHz": 8.17, "highest_NQR_line_MHz": 2.43}, "O2": {"Vzz_1e21_V_per_m2": 13.3, "asymmetry": 0.11, "isotope": "17O", "quadrupole_coupling_size_MHz": 8.23, "highest_NQR_line_MHz": 2.46}, "O3": {"Vzz_1e21_V_per_m2": 12.6, "asymmetry": 0.15, "isotope": "17O", "quadrupole_coupling_size_MHz": 7.81, "highest_NQR_line_MHz": 2.33}, "O4": {"Vzz_1e21_V_per_m2": 13.3, "asymmetry": 0.08, "isotope": "17O", "quadrupole_coupling_size_MHz": 8.25, "highest_NQR_line_MHz": 2.47}, "O5": {"Vzz_1e21_V_per_m2": 13.5, "asymmetry": 0.13, "isotope": "17O", "quadrupole_coupling_size_MHz": 8.34, "highest_NQR_line_MHz": 2.5}, "O6": {"Vzz_1e21_V_per_m2": 12.7, "asymmetry": 0.26, "isotope": "17O", "quadrupole_coupling_size_MHz": 7.86, "highest_NQR_line_MHz": 2.33}, "O7": {"Vzz_1e21_V_per_m2": -12.6, "asymmetry": 0.82, "isotope": "17O", "quadrupole_coupling_size_MHz": 7.83, "highest_NQR_line_MHz": 2.13}, "O8": {"Vzz_1e21_V_per_m2": 13.3, "asymmetry": 0.12, "isotope": "17O", "quadrupole_coupling_size_MHz": 8.26, "highest_NQR_line_MHz": 2.47}, "O9": {"Vzz_1e21_V_per_m2": -13.9, "asymmetry": 0.73, "isotope": "17O", "quadrupole_coupling_size_MHz": 8.59, "highest_NQR_line_MHz": 2.38}, "O10": {"Vzz_1e21_V_per_m2": 13.3, "asymmetry": 0.14, "isotope": "17O", "quadrupole_coupling_size_MHz": 8.22, "highest_NQR_line_MHz": 2.46}, "O11": {"Vzz_1e21_V_per_m2": 12.7, "asymmetry": 0.12, "isotope": "17O", "quadrupole_coupling_size_MHz": 7.84, "highest_NQR_line_MHz": 2.35}}}, "ground_state": {"method": "r²SCAN+rVV10", "program": "our DFT code", "energy_above_hull_meV_per_atom": 81, "magnetic_order_without_4f_moments": "none"}, "notes_on_the_results": {"notes": ["In 10²¹ V/m², Vzz comes out as +5.8 (asymmetry 0.87) at Pr. That isn't given as a value, since the 4f electrons are frozen as a round shell, which leaves out their own gradient.", "By Löwdin's projections, N1's p orbital along the axis of Vzz holds 1.72 electrons, and the two across it 1.30 each on average; N2's p orbital along the axis of Vzz holds 1.73 electrons, and the two across it 1.30 each on average; N3's p orbital along the axis of Vzz holds 1.73 electrons, and the two across it 1.29 each on average. These counts move charge from anions to cations, so they compare only between sites with like neighbours, and to about 0.03 electron. In our tests such counts followed large changes of a gradient, but not always those of about 10%.", "Where the asymmetry is near 1, Vzz's sign and axis say little."]}, "run_times": {"this_property": ["Our DFT code, r²SCAN+rVV10 single point with electric field gradients (56 atoms, 80 k-points): 43 s on 16 vCPUs (AMD EPYC).", "Our DFT code, r²SCAN+rVV10 single point (56 atoms, 80 k-points): 51 s on 16 vCPUs (AMD EPYC).", "Together these used 25 vCPU-minutes."]}}